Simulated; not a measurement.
{"formula": "C22H30FeO4", "space_group": "P-1", "property": "Mössbauer parameters", "of": {"nucleus": "57Fe"}, "method": {"name": "r²SCAN+rVV10", "program": "dft", "known_error": "In our tests its isomer shifts missed 37 measured ones by 0.07 mm/s on average, and its splittings were typically a quarter off, but far more in FeSi, FeP and FeSe and where d orbitals are nearly degenerate."}, "notes": ["The parameters are for atoms at rest. Velocities are for the γ ray of 14.41 keV. The splitting has the sign of eQVzz, for the excited level's tabulated quadrupole moment Q of +160 mb (Stone, IAEA, INDC(NDS)-0833, 2021).", "The isomer shift is against α-iron, at room temperature, from the density at the nucleus by a straight line that is fitted to the measured shifts of 37 sites.", "The remaining notes are on the crystal's structure and ground state.", "In a crystal of molecules, the gap in r²SCAN+rVV10 was typically 35 to 45% narrower than by G₀W₀ in our tests."], "structure": {"cell": {"a": 6.118, "b": 8.03, "c": 10.168, "alpha": 84.14, "beta": 76.04, "gamma": 82.69}, "sites": [["Fe", "1a", 0, 0, 0], ["H", "2i", 0.0627, 0.7859, 0.2262], ["H", "2i", 0.0568, 0.6093, 0.694], ["H", "2i", 0.0564, 0.1177, 0.4075], ["H", "2i", 0.1034, 0.4277, 0.8024], ["H", "2i", 0.1514, 0.1941, 0.541], ["H", "2i", 0.1915, 0.2861, 0.0359], ["H", "2i", 0.24, 0.4333, 0.6275], ["H", "2i", 0.235, 0.586, 0.9633], ["H", "2i", 0.3096, 0.0196, 0.4544], ["H", "2i", 0.3003, 0.5265, 0.1969], ["H", "2i", 0.3398, 0.0279, 0.7599], ["H", "2i", 0.3919, 0.9788, 0.1016], ["H", "2i", 0.3736, 0.6374, 0.3202], ["H", "2i", 0.4546, 0.7162, 0.9015], ["H", "2i", 0.4808, 0.339, 0.8523], ["C", "2i", 0.0376, 0.9162, 0.1898], ["C", "2i", 0.1067, 0.1801, 0.0889], ["C", "2i", 0.1333, 0.8206, 0.8665], ["C", "2i", 0.1752, 0.9849, 0.8034], ["C", "2i", 0.183, 0.5085, 0.7154], ["C", "2i", 0.2121, 0.0182, 0.1233], ["C", "2i", 0.2036, 0.1378, 0.4438], ["C", "2i", 0.3057, 0.6742, 0.8788], ["C", "2i", 0.3833, 0.5754, 0.7491], ["C", "2i", 0.4401, 0.5712, 0.2277], ["C", "2i", 0.4929, 0.6942, 0.6324], ["O", "2i", 0.3242, 0.2522, 0.3419], ["O", "2i", 0.4271, 0.7371, 0.5295]], "relaxed_in": "r²SCAN+rVV10", "starting_structure": "a measured one from the Crystallography Open Database"}, "values": {"sites": {"Fe": {"isomer_shift_mm_per_s": 0.42, "quadrupole_splitting_mm_per_s": 2.05, "Vzz_1e21_V_per_m2": 12.3, "asymmetry": 0.02, "Vzz_axis": "at 36° to its shortest bond (to C)"}}}, "ground_state": {"method": "r²SCAN+rVV10", "program": "dft", "energy_above_hull_meV_per_atom": 149, "magnetic_order": "none"}, "notes_on_the_results": {"notes": ["By Löwdin's projections, Fe's d orbitals hold 6.89 electrons, and dxy + dx²−y² − (dxz + dyz)/2 − dz² is +0.65, with z along the axis of Vzz. These counts move charge from anions to cations, so they compare only between sites with like neighbours, and to about 0.03 electron. A positive imbalance makes Vzz more positive, but uneven p orbitals, which aren't counted, often outweigh it.", "The remaining notes are on the crystal's structure and ground state.", "Its volume ends 8% smaller than in the measured structure from which it began. The calculation leaves out thermal and zero-point expansion."]}, "run_times": {"this_property": ["r²SCAN+rVV10 single point with electric field gradients (57 atoms, 90 k-points): 12 s on 16 vCPUs (AMD EPYC).", "r²SCAN+rVV10 single point (57 atoms, 90 k-points): 39 s on 16 vCPUs (Intel Xeon).", "Together these used 14 vCPU-minutes."]}}